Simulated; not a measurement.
{"formula": "Re2Al", "space_group": "I4/mmm", "property": "orbital make-up of the electronic states", "method": {"name": "r²SCAN, with Löwdin's projections of the states", "program": "our DFT code", "known_error": "In our tests on 61 crystals, our DFT code and VASP agreed within 0.05 eV on a centre and 1 point on a share nine times in ten, but another choice of orbitals often changes a share by 10 to 60% of itself, and typically moves a centre by 0.1 eV, or by 0.3 for an early metal's d and 0.7 for a metal's p."}, "notes": ["Our DFT code projects the states on free atoms' orbitals, made orthogonal by Löwdin's method, and our own script averages over energy, so counts and shares are approximate.", "A shell's centre is the mean energy of the middle 80% of its filled states, over all its element's atoms, and its marks are the means around their 10% and 90% points. Its count includes its share of the bonds, so a formally empty shell has one too.", "Energies are from the Fermi level, and states are counted down to −12 eV, or −17 for Al 3p. A shell may have gaps between its marks, so its centre is a mean and needn't be a level. Weight in a distant band can pull a mark far out, and the centre too.", "Densities of states are of both spins, and are converged to about 5%, except beside narrow peaks and in dips. Those at the Fermi level are averaged over about 0.1 eV, so beside a steep edge they take in its tail.", "The rest of the states lies in shells that aren't named, such as most elements' outer s, or in no orbital, as between the atoms. Most metals' empty p shells aren't projected on, so their neighbours' counts and shares take in part of that weight.", "These states are calculated without spin–orbit coupling, which would split Re 5d."], "values": {"filled_shells": {"Re 5d": {"electrons_per_atom": 6.1, "centre_eV": -3.17, "lower_mark_eV": -5.9, "upper_mark_eV": -1.0}, "Al 3p": {"electrons_per_atom": 2.2, "centre_eV": -4.43, "lower_mark_eV": -8.1, "upper_mark_eV": -1.7}}, "states_at_the_fermi_level_per_eV_per_atom": 0.46, "mean_states_per_eV_per_atom_in_ranges_from_the_fermi_level": {"−1.5 to 0 eV": 0.6, "−0.3 to 0 eV": 0.45, "0 to 0.3 eV": 0.43, "0 to 1.5 eV": 0.34}, "shares_at_the_fermi_level_percent": {"Re 5d": 81, "Al 3p": 7, "the rest": 12}, "states_at_the_fermi_level_per_eV_per_atom_of_its_element": {"Re 5d": 0.56, "Al 3p": 0.1}}, "structure": {"cell": {"a": 2.984, "c": 9.564}, "sites": [["Re", "4e", 0, 0, 0.3307], ["Al", "2a", 0, 0, 0]], "relaxed_in": "r²SCAN", "starting_structure": "a calculated one from the Materials Project"}, "ground_state": {"method": "r²SCAN", "program": "our DFT code", "energy_above_hull_meV_per_atom": 0, "magnetic_order": "none"}, "notes_on_the_results": {"notes": ["Within 1.5 eV of the Fermi level the density of states, per eV and atom and averaged over about 0.1 eV, is highest (1.48) at the lower end of that range. Within 1.5 eV of the Fermi level it is lowest (0.16) at +0.95 eV."]}, "run_times": {"this_property": ["Our DFT code, r²SCAN single point with density of states (3 atoms, 12×12×12 k-mesh, 23×23×23 k-mesh for the density of states): 16 s on 4 vCPUs (AMD EPYC)."]}}